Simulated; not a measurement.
{"formula": "Tl2ThI2Br4", "space_group": "C2/m", "property": "orbital make-up of the electronic states", "method": {"name": "r²SCAN+rVV10, with Löwdin's projections of the states", "program": "our DFT code", "known_error": "In our tests on 61 crystals, our DFT code and VASP agreed within 0.05 eV on a centre and 1 point on a share nine times in ten, but another choice of orbitals often changes a share by 10 to 60% of itself, and typically moves a centre by 0.1 eV, or by 0.3 for an early metal's d and 0.7 for a metal's p."}, "notes": ["Our DFT code projects the states on free atoms' orbitals, made orthogonal by Löwdin's method, and our own script averages over energy, so counts and shares are approximate.", "A shell's centre is the mean energy of the middle 80% of its filled states, over all its element's atoms, and its marks are the means around their 10% and 90% points. Its count includes its share of the bonds, so a formally empty shell has one too.", "Energies are from the valence-band top, and states are counted down to −12 eV, or −17 for Tl 6s, Tl 6p, Th 6d, I 5p and Br 4p. A shell may have gaps between its marks, so its centre is a mean and needn't be a level. Weight in a distant band can pull a mark far out, and the centre too.", "The shares of the highest filled and the lowest empty state are means over any states that are degenerate with them. Those within 0.3 eV can differ, since a flatter band nearby can outweigh that state.", "In reality the 5f states of Th are much changed by spin–orbit coupling and by correlation, which are left out, so their figures are only a rough guide.", "The rest of the states lies in shells that aren't named, such as most elements' outer s, or in no orbital, as between the atoms. Most metals' empty p shells aren't projected on, so their neighbours' counts and shares take in part of that weight.", "The d shell of Th is wide enough to take in part of the neighbours' states, so its weight in the filled states can be too high.", "The f shell of Th is empty in the free atom, so its count is mixed in from other states, and its weight in the filled states depends much on the projection.", "r²SCAN puts the empty f levels of Th too low, so their share of the lowest empty states can be too high.", "The remaining notes are on the crystal's structure and ground state.", "Without spin–orbit coupling, the gap in r²SCAN+rVV10 of a halide of Tl or Pb is typically about 10% too narrow.", "With spin–orbit coupling a gap in r²SCAN+rVV10 is usually too narrow, so it needn't be nearer the real one than the gap without."], "structure": {"cell": {"a": 14.115, "b": 7.611, "c": 7.758, "beta": 124.8}, "sites": [["Tl", "4i", 0.2422, 0, 0.7925], ["Th", "2a", 0, 0, 0], ["I", "4i", 0.2583, 0, 0.358], ["Br", "8j", 0.0483, 0.2564, 0.796]], "relaxed_in": "r²SCAN+rVV10", "starting_structure": "a calculated one from the Alexandria database"}, "values": {"filled_shells": {"Tl 6s": {"electrons_per_atom": 2.0, "centre_eV": -3.57, "lower_mark_eV": -4.4, "upper_mark_eV": -0.5}, "Tl 6p": {"electrons_per_atom": 0.8, "centre_eV": null, "lower_mark_eV": null, "upper_mark_eV": -0.8}, "Th 6d": {"electrons_per_atom": 2.2, "centre_eV": null, "lower_mark_eV": null, "upper_mark_eV": -1.0}, "Th 5f": {"electrons_per_atom": 0.6, "centre_eV": -0.95, "lower_mark_eV": -2.0, "upper_mark_eV": -0.3}, "I 5p": {"electrons_per_atom": 5.2, "centre_eV": -0.82, "lower_mark_eV": -2.2, "upper_mark_eV": -0.2}, "Br 4p": {"electrons_per_atom": 5.3, "centre_eV": -1.63, "lower_mark_eV": -2.9, "upper_mark_eV": -0.6}}, "shares_within_0.3_eV_of_the_valence_band_top_percent": {"I 5p": 64, "Br 4p": 25, "Tl 6s": 7, "Th 5f": 2, "Th 6d": 1, "Tl 6p": 1, "the rest": 1}, "shares_within_0.3_eV_of_the_conduction_band_bottom_percent": {"Th 5f": 61, "Tl 6p": 23, "Th 6d": 10, "Br 4p": 2, "I 5p": 1, "the rest": 4}, "shares_of_the_highest_filled_state_percent": {"I 5p": 49, "Br 4p": 38, "Tl 6s": 9, "Th 5f": 2, "the rest": 1}, "shares_of_the_lowest_empty_state_percent": {"Th 5f": 61, "Tl 6p": 30, "Br 4p": 2, "the rest": 6}}, "ground_state": {"method": "r²SCAN+rVV10", "program": "our DFT code", "energy_above_hull_meV_per_atom": 46, "magnetic_order": "none"}, "notes_on_the_results": {"notes": ["Part of Tl 6p lies far down, among the s bands, which pull its lower mark down to −12.7 eV, and can pull its centre too, which comes out at −3.16 eV, so neither is given as a value.", "Part of Th 6d lies far down, among the s bands, which pull its lower mark down to −12.8 eV, and can pull its centre too, which comes out at −3.11 eV, so neither is given as a value.", "These states are calculated without spin–orbit coupling, which would split Br 4p, I 5p, Th 5f, Th 6d and Tl 6p."]}, "run_times": {"this_property": ["Our DFT code, r²SCAN+rVV10 single point with density of states (9 atoms, 100 k-points, 900-point k-mesh for the density of states): 57 s on 16 vCPUs (Intel Xeon)."]}}